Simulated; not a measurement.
{"material": "amorphous Sb₃₆Ge₁₀Te₅₄", "nominal_atomic_percent": {"Ge": 10.0, "Sb": 36.0, "Te": 54.0}, "how_its_cells_were_made": "A learned potential (a NEP) cooled 6 melts of about 100 atoms (starting temperature 1200 K) at 2.1 K/ps, under 0.3 GPa, and another, PET-MAD, annealed them. VASP, in r²SCAN+rVV10 without spin, then relaxed each glass's atoms and volume at 0 K. The melts were cooled under a load, which was chosen to bring six trial glasses near their measured densities. So fast a quench leaves more disorder than a real glass has, and the composition may really crystallise or unmix.", "remarks": ["Some of these results are doubtful; see the notes after them."], "cell": "Number 2 of 5. One cell's values scatter about the glass's.", "atoms_in_the_cell": {"Ge": 10, "Sb": 36, "Te": 54}, "structure": {"method": "A learned potential's quench, last relaxed in r²SCAN+rVV10 by our DFT code.", "cubic_cell_side_angstrom": 15.118, "positions_angstrom": {"Ge": [[3.17, 9.41, 13.07], [14.44, 10.57, 14.07], [10.28, 10.78, 12.32], [11.6, 0.09, 4.71], [5.91, 1.9, 11.37], [5.28, 0.09, 4.17], [13.52, 11.19, 3.36], [4.47, 4.06, 8.33], [15.08, 14.24, 5.95], [11.39, 4.1, 14.44]], "Sb": [[8.83, 14.5, 7.36], [6.46, 9.98, 14.97], [2.68, 2.3, 2.45], [3.83, 6.16, 3.66], [1.22, 6.2, 0.36], [12.1, 0.56, 15.03], [6.78, 9.25, 5.01], [9.46, 8.01, 2.23], [14.09, 1.28, 11.89], [2.2, 13.27, 9.37], [13.43, 14.42, 9.68], [10.05, 11.93, 7.9], [14.31, 10.65, 7.95], [1.9, 13.97, 3.9], [13.27, 3.08, 1.05], [10.34, 11.83, 1.36], [6.75, 9.21, 10.32], [7.1, 3.03, 15.08], [7.88, 14.03, 14.1], [12.36, 6.11, 9.14], [5.1, 11.31, 3.81], [11.74, 7.46, 5.06], [7.52, 2.3, 6.57], [7.64, 1.4, 3.78], [14.57, 7.34, 2.37], [10.2, 3.39, 6.23], [1.07, 4.7, 10.21], [2.52, 9.95, 4.26], [8.6, 6.87, 7.65], [9.11, 6.83, 13.19], [0.16, 0.74, 2.55], [0.74, 6.74, 6.53], [5.99, 4.5, 12.13], [4.48, 12.63, 11.96], [9.27, 9.29, 14.7], [2.44, 2.03, 13.98]], "Te": [[4.97, 0.57, 13.47], [1.3, 4.8, 3.5], [10.63, 13.11, 13.89], [7.53, 12.54, 1.46], [9.46, 8.51, 10.73], [11.04, 2.06, 12.74], [9.18, 4.91, 0.63], [3.67, 7.64, 6.1], [3.31, 11.53, 14.53], [14.96, 4.05, 14.02], [5.94, 3.53, 2.43], [14.23, 1.5, 5.06], [6.11, 4.76, 6.38], [11.21, 0.98, 7.59], [14.46, 9.11, 5.47], [3.4, 10.26, 10.58], [6.64, 7.95, 2.31], [5.07, 13.17, 5.91], [0.79, 8.22, 13.33], [1.93, 3.98, 7.62], [12.47, 13.6, 2.34], [9.76, 4.67, 9.09], [10.77, 2.39, 3.45], [1.76, 11.52, 7.15], [5.18, 7.76, 13.47], [13.06, 5.33, 6.45], [4.66, 5.96, 10.09], [3.35, 1.66, 5.13], [6.45, 13.81, 9.76], [15.04, 12.27, 10.73], [0.92, 11.72, 2.4], [12.76, 9.76, 12.11], [9.01, 13.9, 4.63], [3.12, 8.38, 1.95], [0.33, 7.46, 9.24], [7.21, 10.78, 7.96], [9.17, 6.03, 4.95], [9.36, 10.24, 4.09], [7.07, 11.35, 12.35], [4.83, 1.53, 9.0], [13.69, 3.5, 9.57], [10.98, 8.51, 7.66], [8.82, 0.94, 0.72], [1.81, 1.55, 11.27], [10.6, 12.96, 10.43], [12.4, 5.63, 2.57], [0.71, 0.31, 8.2], [11.92, 6.35, 13.13], [8.15, 0.49, 11.05], [12.88, 12.75, 6.57], [14.43, 14.44, 13.97], [12.99, 9.51, 1.13], [3.73, 4.55, 13.84], [4.1, 14.59, 1.85]]}}, "density": {"method": "The volume that VASP's r²SCAN+rVV10 gave after the learned potential's quench.", "known_error": "It was about 4% under the measured density in 32 chalcogenide glasses and films.", "g_per_cm3": 5.77}, "thermal_conductivity": {"method": "Calculated by the harmonic theory of Allen and Feldman, in r²SCAN+rVV10 without spin, by our plane-wave PAW DFT code. That relaxed the cell's atoms again at its volume, to 0.003 eV/Å, and found its force constants by perturbation theory, at 300 eV and Γ. They were interpolated to 4×4×4 wavevectors. The long-ranged forces of the Born charges are left out in this cell, where the filled and empty levels at that k-point, which may be a defect's, lie within 0.5 eV, and the levels there are smeared by 0.05 eV. A mode's diffusivity sums its couplings to the others by the heat flux, and we gave that sum's delta function a Gaussian's standard deviation of 0.28 meV, which is four spacings of the lower half of the modes. The modes have Bose–Einstein statistics, and the structure is frozen at every temperature. Anharmonicity, the long free paths of sound waves, any electrons' heat and a film's interfaces are left out.", "known_error": "It usually reads low, and it failed its check on changes. For about 35 chalcogenide glasses and films at room temperature, it gave a median of about 0.75 of the measured value, and 0.6 to 1.15 for eight in ten. Most bulk selenides read about 0.7, as did Ge₂Sb₂Te₅, the best-measured film, while one laboratory's films and two Te-rich glasses mostly read high. It followed the changes among bulk Ge–Ga–Se glasses, but among like tellurides it did worse than assuming none. Other temperatures are unchecked, and many such glasses soften or crystallise below 600 K.", "at_300_k_w_per_m_k": 0.159, "along_x_y_and_z_at_300_k_w_per_m_k": [0.17, 0.169, 0.137], "by_temperature_w_per_m_k": {"100 K": 0.148, "150 K": 0.154, "200 K": 0.157, "250 K": 0.158, "300 K": 0.159, "400 K": 0.159, "500 K": 0.159, "600 K": 0.16}}, "notes_on_the_results": {"remarks": ["5 of the 6 melts showed Bragg peaks at first, and ended amorphous only when cooled again, faster.", "1 of the 6 melts ended with crystallites or stacked layers, and is left out."]}, "run_times": ["r²SCAN+rVV10 relaxation, perturbation theory and Allen–Feldman sums in our DFT code (100 atoms): 3,611 s on 16 vCPUs (AMD EPYC)."]}